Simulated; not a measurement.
{"formula": "Mg2Co3P", "space_group": "P6_3/mmc", "property": "orbital make-up of the electronic states", "method": {"name": "r²SCAN, with Löwdin's projections of the states", "program": "our DFT code", "known_error": "In our tests on 61 crystals, our DFT code and VASP agreed within 0.05 eV on a centre and 1 point on a share nine times in ten, but another choice of orbitals often changes a share by 10 to 60% of itself, and typically moves a centre by 0.1 eV, or by 0.3 for an early metal's d and 0.7 for a metal's p."}, "notes": ["Our DFT code projects the states on free atoms' orbitals, made orthogonal by Löwdin's method, and our own script averages over energy, so counts and shares are approximate.", "A shell's centre is the mean energy of the middle 80% of its filled states, over all its element's atoms, and its marks are the means around their 10% and 90% points. Its count includes its share of the bonds, so a formally empty shell has one too.", "Energies are from the Fermi level, and states are counted down to −12 eV, or −17 for P 3p. A shell may have gaps between its marks, so its centre is a mean and needn't be a level. Weight in a distant band can pull a mark far out, and the centre too.", "Densities of states are of both spins, and are converged to about 5%, except beside narrow peaks and in dips. Those at the Fermi level are averaged over about 0.1 eV, so beside a steep edge they take in its tail.", "The rest of the states lies in shells that aren't named, such as most elements' outer s, or in no orbital, as between the atoms. Most metals' empty p shells aren't projected on, so their neighbours' counts and shares take in part of that weight.", "The remaining notes are on the crystal's structure and ground state.", "r²SCAN puts the magnetic metals Cr, Fe and Co too low in energy beside many of their compounds, so one that has been made can seem unstable, most of all where that element is among its competing phases.", "r²SCAN can give a metal moments that are too large, or that the real one lacks, and can choose the wrong order."], "values": {"filled_shells": {"Co 3d": {"electrons_per_atom": 7.9, "centre_eV": -2.56, "lower_mark_eV": -4.5, "upper_mark_eV": -0.9}, "P 3p": {"electrons_per_atom": 4.2, "centre_eV": -5.03, "lower_mark_eV": -7.3, "upper_mark_eV": -1.3}}, "states_at_the_fermi_level_per_eV_per_atom": 0.37, "mean_states_per_eV_per_atom_in_ranges_from_the_fermi_level": {"−1.5 to 0 eV": 0.72, "−0.3 to 0 eV": 0.29, "0 to 0.3 eV": 0.42, "0 to 1.5 eV": 0.61}, "shares_at_the_fermi_level_percent": {"Co 3d": 66, "P 3p": 9, "the rest": 25}, "states_at_the_fermi_level_per_eV_per_atom_of_its_element": {"Co 3d": 0.49, "P 3p": 0.2}}, "structure": {"cell": {"a": 4.876, "c": 7.546}, "sites": [["Mg", "4f", "1/3", "2/3", 0.0647], ["Co", "6h", 0.8292, 0.6584, 0.25], ["P", "2a", 0, 0, 0]], "relaxed_in": "r²SCAN", "starting_structure": "a calculated one from the Open Quantum Materials Database"}, "ground_state": {"method": "r²SCAN", "program": "our DFT code", "energy_above_hull_meV_per_atom": 71, "magnetic_order": "antiferromagnetic"}, "notes_on_the_results": {"notes": ["Within 1.5 eV of the Fermi level the density of states, per eV and atom and averaged over about 0.1 eV, is highest (1.29) at +0.65 eV. It stays above half of that from +0.33 to +0.83 eV. Within 1.5 eV of the Fermi level it is lowest (0.26) at −0.15 eV."]}, "run_times": {"this_property": ["Our DFT code, r²SCAN single point with density of states (12 atoms, 405 k-points, 2,304-point k-mesh for the density of states, spin-polarised): 48 s on 16 vCPUs (AMD EPYC)."]}}